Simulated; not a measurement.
{"formula": "SrMg2Ag4Zn", "space_group": "R-3m", "property": "plasma frequency and Fermi velocity", "method": {"name": "r²SCAN", "program": "The DFT code and BoltzTraP2 26.3.1", "known_error": "In our tests on 28 metals, its plasma frequencies missed the measured ones by 13% in the median and were mostly too high, most of all in the magnets Fe and FeSn, at 1.7 and 2.6 times the measured."}, "notes": ["BoltzTraP2 interpolated the bands from 2317 irreducible k-points. The sums over the Fermi surface are at 300 K, without spin–orbit coupling. The plasma frequency is Drude's, unscreened. All electrons are taken to have one mean free path λ, which isn't calculated. Correlations that make electrons heavier are left out."], "values": {"plasma_frequency_eV": 5.9, "rms_fermi_velocity_1e5_m_per_s": 8.87, "resistivity_times_mean_free_path_1e-16_ohm_m2": 13.2, "lowest_plasma_frequency_eV": 4.74, "highest_plasma_frequency_eV": 6.4, "resistivity_times_mean_free_path_along_best_axis_1e-16_ohm_m2": 11.5, "resistivity_times_mean_free_path_along_worst_axis_1e-16_ohm_m2": 19.1}, "structure": {"cell": {"a": 4.622, "c": 27.744}, "sites": [["Sr", "3a", 0, 0, 0], ["Mg", "6c", 0, 0, 0.2343], ["Ag", "6c", 0, 0, 0.132], ["Ag", "6c", 0, 0, 0.407], ["Zn", "3b", 0, 0, 0.5]], "relaxed_in": "r²SCAN", "starting_structure": "a calculated one from the Alexandria database"}, "ground_state": {"method": "r²SCAN", "program": "dft", "energy_above_hull_meV_per_atom": 96, "magnetic_order": "none"}, "notes_on_the_results": {"notes": ["The plasma frequency is 6.40 eV in the ab plane and 4.74 along c, with a root mean square of 5.90. On their own k-mesh, these sums have 0.36 states per eV and atom at the Fermi level.", "The resistivity times λ is 11.5 × 10⁻¹⁶ Ω m² in the ab plane and 19.1 along c, with a harmonic mean of 13.2."]}, "run_times": {"this_property": ["r²SCAN single point with band energies (8 atoms, 338 k-points, bands at 50 k-points): 40 s on 4 vCPUs (Intel Xeon).", "r²SCAN single point with band energies, 9 runs (8 atoms, 338 k-points): from 9 s (bands at 144 k-points) to 18 s (bands at 1,158 k-points) on 16 vCPUs (AMD EPYC), summing to 2.1 min.", "BoltzTraP2, band interpolation and Boltzmann transport, 5 runs (8 atoms, 6 bands): from 14 s (50 irreducible k-points) to 53 s (2,317 irreducible k-points) on 4 vCPUs (AMD EPYC), summing to 2.0 min.", "Together these used 44 vCPU-minutes."]}}